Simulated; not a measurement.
{"formula": "AgCu2PS4", "space_group": "I-42m", "property": "point defect", "of": {"defect": "Sr on Ag's site"}, "method": {"name": "HSE06 supercell at one k-point, with the atoms held where r²SCAN left them after a search in PBEsol, and corrected for its size", "program": "VASP 6.6.1, with our DFT code for the band gap and the permittivities, and pydefect 0.10.1 for the correction"}, "notes": ["Charges from +1 to −1 were calculated, in a supercell of 48 atoms whose images lie 10.0 Å apart. There, at one mean-value k-point, away from Γ, VASP relaxed twelve defect structures with PBEsol, and then, with r²SCAN, the best at each charge that the defect held. A relaxation stops, often at its first step in the second functional, once it is predicted to gain under 4 meV more in the first or 8 meV in the second, and that gain is counted. One that runs out of steps may have up to 50 meV left. The size correction (after Kumagai and Oba) uses a static permittivity of 9.8 to 10.0 by axis.", "This Sr has its usual valence at a charge of +1, so at −1 the last electrons may be trapped on the host's atoms beside it. Only the nearest neighbours are listed, so longer bonds may be left out.", "The remaining notes are on the crystal's structure and ground state.", "r²SCAN puts Cu's and Ag's filled d levels too high, so such a compound's gap is typically 0.6 to 1.1 eV too narrow, and can close."], "caution": "Some of these results are doubtful; see the notes after them.", "structure": {"cell": {"a": 5.503, "c": 9.73}, "sites": [["Ag", "2a", 0, 0, 0], ["Cu", "4d", 0, 0.5, 0.25], ["P", "2b", 0, 0, 0.5], ["S", "8i", 0.2139, 0.2139, 0.3722]], "relaxed_in": "r²SCAN", "starting_structure": "a calculated one from the Alexandria database"}, "values": {"host_band_gap_eV": 2.53, "stable_charges": [1, -1], "transition_levels": [{"charges": "+1/-1", "above_valence_band_eV": 1.91, "below_conduction_band_eV": 0.62}]}, "ground_state": {"method": "r²SCAN", "program": "our DFT code", "energy_above_hull_meV_per_atom": 0, "magnetic_order": "none"}, "notes_on_the_results": {"notes": ["VASP then ran HSE06 on three of the defect's structures and on the perfect cell, with the atoms held. Those are the states that were stable in r²SCAN or might become so, and the hybrid hasn't tested any other charge. The valence-band top is the perfect cell's highest level, moved by r²SCAN's step from its k-point to the true top, and the gap of 2.5 eV is HSE06's by our DFT code.", "As the Fermi level rises through the gap, the defect's charge goes from +1 to −1. (+1/−1) lies 1.91 eV above the valence-band top and 0.62 eV below the conduction-band bottom. It takes more than one electron at once (negative U), and there the charge 0 lies 0.38 eV higher.", "Counting from the valence-band top, the study from r²SCAN's energies, in the same gap, has (+1/−1) at 1.92 eV.", "At a charge of +1, it has 4 S at 2.82 Å, where Ag had 4 S at 2.55 Å. At a charge of −1, it has 4 S at 2.74 to 3.00 Å, 1 P at 3.07 Å and 2 Cu at 3.27 to 3.30 Å, where Ag had 4 S at 2.55 Å, and lies 0.8 Å off the site, and one S atom has moved 1.2 Å away from the defect's site.", "At a charge of −1 at least one starting structure didn't settle, or rearranged the whole cell, and is left out.", "HSE06 often makes so wide a gap too narrow, by a few tenths of an eV or, in the widest, by over 2 eV, so levels may lie further from one edge or both than is given, and one just inside the true gap may be missed.", "Another form of this crystal is 2 meV per atom lower, so this one may be unstable to a distortion that this supercell can't hold."], "on_the_method": {"known_error": "Twenty donors' levels were 0.13 eV from measured ones on average, but the eight deeper than 0.1 eV were 0.3 off and the worst 1.2."}}, "run_times": {"this_property": ["Our DFT code, r²SCAN single point (8 atoms, 75 k-points): 4 s on 4 vCPUs (AMD EPYC).", "Our DFT code, HSE06 single point with band energies (8 atoms, 75 k-points, bands at 3 k-points): 39 s on 16 vCPUs (AMD EPYC).", "Our DFT code, r²SCAN single point with band energies (8 atoms, 147 k-points, bands at 4 k-points): 10 s on 4 vCPUs (AMD EPYC).", "Our DFT code, r²SCAN DFPT Γ-point phonons, permittivity and Born charges with their ground state (8 atoms, 5×5×5 k-mesh, further k-points of its own for the field's response): 34 s on 16 vCPUs (AMD EPYC).", "pydefect, finite-size charge corrections, 13 runs: 1 to 5 s each on 4 vCPUs (AMD EPYC), summing to 31 s.", "Its runs, timed or not, include those on the perfect crystal, and the semilocal search for the defect's structures."]}}